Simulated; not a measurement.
{"formula": "Hf3Ti3In2", "space_group": "Pmmm", "property": "magnetic moments under pressure", "method": {"name": "r²SCAN, from cells of slightly less and more volume with the shape and atoms relaxed, at 0 K", "program": "dft", "known_error": "In our tests of r²SCAN on three strongly magnetic metals, the net moment's fall with pressure was within 12% of the measured one in two of them, but three times too small in YFe₂, and in 29 crystals whose d ln m/d ln V was 1 or more, another meta-GGA found no magnetic order in half, and typically differed by a factor of two in the rest."}, "notes": ["The values leave out spin–orbit coupling."], "caution": "The crystal's structure or ground state is in some doubt; see the notes after the results.", "structure": {"cell": {"a": 4.32, "b": 4.357, "c": 8.493}, "sites": [["Hf", "1a", 0, 0, 0], ["Hf", "2r", 0, 0.5, 0.2601], ["Ti", "1c", 0, 0, 0.5], ["Ti", "1f", 0.5, 0.5, 0], ["Ti", "1h", 0.5, 0.5, 0.5], ["In", "2s", 0.5, 0, 0.2554]], "relaxed_in": "r²SCAN", "starting_structure": "a calculated one from the Alexandria database"}, "values": {"log_moment_slope_with_log_volume": 2.88, "hydrostatic_bulk_modulus_GPa": 101}, "ground_state": {"method": "r²SCAN", "program": "dft", "energy_above_hull_meV_per_atom": 18, "magnetic_order": "ferrimagnetic"}, "notes_on_the_results": {"notes": ["With 2% less and more volume (steps of 0.02 in ln V), and the shape and atoms relaxed, in the same magnetic order, the pressure changes by +2.09 and −1.95 GPa, which is a bulk modulus of 101 GPa. Each 1% of volume changes a by 0.30%, b by 0.37% and c by 0.34%.", "The integral of the spin density's size, which is 0.56 μB per atom, changes by −6.03% when squeezed and by +5.49% when stretched, so d ln m/d ln V is 2.88. The net moment changes by −0.085 and +0.068 μB per formula unit.", "The remaining notes are on the crystal's structure and ground state.", "Only some starts reach its moments, and DFT often gives such a metal moments that the real one lacks, so this one's may not be real."]}, "run_times": {"this_property": ["r²SCAN relaxation in a fixed cell, 6 runs (8 atoms, 512 k-points, spin-polarised): from 25 s to 82 s (both of those: 2 steps) on 16 vCPUs, summing to 4.3 min."]}}